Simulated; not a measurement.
{"formula": "Na3SmBr6", "space_group": "R-3", "property": "point defect", "of": {"defect": "Co on Sm's site"}, "method": {"name": "r²SCAN+rVV10 supercell at one k-point, searched from several starting structures in PBEsol, corrected for its size, and set against HSE06's band edges", "program": "VASP 6.6.1, with our DFT code for the band edges and the permittivity, and pydefect 0.10.1 for the correction", "known_error": "Twenty-nine levels of Ti to Cu, nearly all in tetrahedral semiconductors, were 0.2 eV from measured ones on average, but both in gaps of over 3.5 eV were 0.8 too high; formation energies were 0.5 eV off for Schottky and Frenkel pairs, nearly all in halides, and a like calculation of neutral oxygen vacancies was 0.8 eV off."}, "notes": ["Charges from +4 to −2 were calculated, in a supercell of 50 atoms whose images lie 10.8 Å apart. There, at one mean-value k-point, away from Γ, VASP relaxed 36 defect structures with PBEsol, and then, with r²SCAN+rVV10, the best at each charge that the defect held. A relaxation stops, often at its first step in the second functional, once it is predicted to gain under 4 meV more in the first or 8 meV in the second, and that gain is counted. One that runs out of steps may have up to 50 meV left. The size correction (after Kumagai and Oba) uses a static permittivity of 5.7 to 7.9 by axis.", "An electron that might trap itself beside it wasn't sought. Only the nearest neighbours are listed, so longer bonds may be left out.", "The remaining notes are on the crystal's structure and ground state.", "Sm is calculated as trivalent, with its 4f electrons held in the core, so their moment and levels are left out. Its PAW file is pslibrary's, regenerated with an added f projector that was set by agreement with VASP.", "Sm's empty 4f level may really lie below the conduction band, and narrow the gap.", "The gap in r²SCAN+rVV10 is usually too narrow, unless a real 4f level lies inside it."], "caution": "Some of these results are doubtful; see the notes after them.", "structure": {"cell": {"a": 7.297, "c": 20.157}, "sites": [["Na", "3a", 0, 0, 0], ["Na", "6c", 0, 0, 0.3116], ["Sm", "3b", 0, 0, 0.5], ["Br", "18f", 0.0137, 0.3646, 0.252]], "relaxed_in": "r²SCAN+rVV10", "starting_structure": "a calculated one from the Open Quantum Materials Database"}, "values": {"stable_charges": null, "transition_levels": null, "formation_energy_with_fermi_level_at_valence_band_top_eV": null, "formation_energy_with_fermi_level_in_mid_gap_eV": null}, "ground_state": {"method": "r²SCAN+rVV10", "program": "our DFT code", "energy_above_hull_meV_per_atom": 38, "magnetic_order_without_4f_moments": "none"}, "notes_on_the_results": {"notes": ["The band edges are HSE06's, by our DFT code, 5.6 eV apart. Aligned by the mean electrostatic potential, HSE06's valence-band top lies 0.45 eV below r²SCAN+rVV10's, and its conduction-band bottom 0.29 eV above r²SCAN+rVV10's, whose gap is 4.85 eV with the supercell's settings. The 4f electrons of Sm are held in the core, so any band edge, level or trapping that they would bring is left out. Unless it is said below, a deep level stays put while those edges move, so its depth changes by that edge's shift.", "The defect's levels aren't settled, since at a charge of +4 and +3 the whole cell rearranged. Started from the same rearrangement, the perfect supercell gains nothing that matters in PBEsol, so the rearrangement is the defect's own, and reaches too far for this cell.", "The study goes on without counting those runs of the defect, so none of the numbers below is settled. That leaves no calculated state at a charge of +4, though one there may be stable. It may lie far lower, so any formation energy below may be far too high, and any charge beyond those that were calculated is a guess. As the Fermi level rises through the gap, the defect's charge goes from +1 to 0, then −1, then −2. (+1/0) lies 0.70 eV above the valence-band top and 4.89 eV below the conduction-band bottom. (0/−1) lies 1.56 eV above the valence-band top and 4.03 eV below the conduction-band bottom. (−1/−2) lies 4.73 eV above the valence-band top and 0.86 eV below the conduction-band bottom.", "At a charge of 0, with four unpaired electrons and 78% of the atoms' spin on one Co, it has 6 Br at 2.55 to 2.59 Å, where Sm had 6 Br at 2.85 Å. At a charge of −1, with three unpaired electrons and 92% of the atoms' spin on one Co, it has 6 Br at 2.66 Å, where Sm had 6 Br at 2.85 Å. At a charge of +1, with one unpaired electron and 84% of the atoms' spin on one Co, it has 6 Br at 2.44 Å, where Sm had 6 Br at 2.85 Å. At a charge of −2, with two unpaired electrons and 97% of the atoms' spin on one Co, it has 6 Br at 2.71 to 2.76 Å, where Sm had 6 Br at 2.85 Å.", "Formation energy, not settled: 1.00 eV with the Fermi level in mid-gap (1.54 eV at the valence-band top and −2.65 eV at the conduction-band bottom), under the conditions of growth that favour the defect most, with chemical potentials, counted from the elements at 0 K, of 0.00 eV for Co and −5.43 eV for Sm, in equilibrium with Br₂ gas at 1000 K and 1 bar, elemental Co and solid SmBr₃ from the Materials Project. Where the energy is below zero, the defect would form until it had moved the Fermi level. The competing phases have Sm only as trivalent, so a real phase with another valence could raise the defect's least cost. These energies put the crystal 38 meV per atom above its competing phases of other formulas, so it is taken as level with them, which narrows the chemical potentials' range or fixes them.", "At a charge of 0 the defect can capture an electron from the conduction-band bottom, which frees 4.03 eV. Its luminescence isn't settled, since its levels aren't, so these numbers are only for information. The atoms then move, by 3.0 amu^½ Å in mass-weighted distance, and give 0.59 eV to phonons, so the emission peaks at 3.44 eV. Of that relaxation, 0.31 eV is the correction for the cell's size, mostly for the ions' polarisation beyond it. The motion and its forces are only those within the cell. By the forces that set off that motion, the phonons' mean energy is 21 meV, and so the Huang–Rhys factor is 28. That makes the band 0.26 eV wide at half its height in the cold, and 0.42 eV at 300 K. The two states' parabolas cross 5.0 eV up, which is the classical barrier to capture without light. Any error in HSE06's gap passes into these energies.", "At a charge of +4 and +3 at least one starting structure didn't settle, or rearranged the whole cell, and is left out. Where Co has a partly filled d or f shell, its levels are less sure, since r²SCAN misplaces such a shell. The spin isn't settled, since with no unpaired electrons the charge of 0 lies only about 0.03 eV higher than with four.", "These further numbers aren't settled. States at a charge of +4 and +3 aren't counted, since the whole cell rearranged. If they are counted, then by r²SCAN+rVV10's own states, at +4, +3, +2, +1, 0, −1 and −2, (+3/+1) lies 0.36 eV above the valence-band top, and the uncounted state at a charge of +4 misses being stable by 1.33 eV.", "The remaining notes are on the crystal's structure and ground state.", "Another structure of this formula, one built by analogy with a form of Na₃GdBr₆, in space group R3, lies 13 meV per atom below the crystal."]}, "run_times": {"this_property": ["Our DFT code, r²SCAN single point, 2 runs (10 atoms): 8 s (50 k-points) and 13 s (5×5×5 k-mesh) on 4 vCPUs (Intel Xeon).", "Our DFT code, r²SCAN single point with band energies, 4 runs (10 atoms): from 11 s (50 k-points, bands at 19 k-points) to 15 s (50 k-points, bands at 47 k-points) on 4 vCPUs (Intel Xeon), summing to 52 s.", "Our DFT code, HSE06 single point with band energies (10 atoms, 16 k-points, bands at 4 k-points): 45 s on 16 vCPUs (Intel Xeon).", "Our DFT code, r²SCAN DFPT Γ-point phonons, permittivity and Born charges with their ground state (10 atoms, 50 k-points, 72-point k-mesh for the field's response in a reduced basis, 256-point k-mesh for the sum of the electric susceptibility): 3.4 min on 16 vCPUs (Intel Xeon).", "pydefect, finite-size charge corrections, 44 runs: 1 to 4 s each on 4 vCPUs, summing to 98 s.", "Its runs, timed or not, include those on the perfect crystal, and any on an element, but not those behind its hull of competing phases."]}}